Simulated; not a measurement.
{"formula": "NdZnAsO", "space_group": "P4/nmm", "property": "effective masses", "method": {"name": "r²SCAN without spin–orbit coupling or phonons, as the bare bands' conductivity masses, averaged over each edge's carriers at 300 K", "program": "Our DFT code and BoltzTraP2 26.3.1", "known_error": "We have no test with 4f electrons in the core, and in our tests against HSE06 with spin–orbit coupling, r²SCAN's mean masses were 8% off for the electrons of 12 semiconductors and 13% off for the holes of nine, which were mostly too light."}, "notes": ["A carrier's mass is the harmonic mean over directions.", "The distance to the next band is the least at one k-point, among the states within 0.1 eV of the edge.", "Real 4f levels, which are left out, can lie within the gap, and then take the place of a band edge.", "The remaining notes are on the crystal's structure and ground state.", "Nd is calculated as trivalent, with its 4f electrons held in the core, so their moment and levels are left out. Its PAW file is pslibrary's, regenerated with an added f projector that was set by agreement with VASP.", "The gap in r²SCAN is typically 20 to 30% too narrow, by our tests."], "values": {"electron_mass_mₑ": 0.26, "electron_masses_by_direction_mₑ": {"in the ab plane": 0.19, "along c": 1.1}, "electron_density_of_states_mass_mₑ": 0.32, "effective_density_of_conduction_states_at_300_K_per_cm3": 4.5e+18, "conduction_bottom_at": "Γ", "distance_to_the_next_conduction_band_eV": 0.3, "hole_mass_mₑ": 0.44, "hole_masses_by_direction_mₑ": {"in the ab plane": 0.31, "along c": 2.1}, "hole_density_of_states_mass_mₑ": 2.0, "effective_density_of_valence_states_at_300_K_per_cm3": 7.2e+19, "valence_top_at": "Γ", "distance_to_the_next_valence_band_eV": 0.0}, "structure": {"origin_choice": 2, "cell": {"a": 4.038, "c": 9.046}, "sites": [["Nd", "2c", 0.25, 0.25, 0.3693], ["Zn", "2a", 0.75, 0.25, 0], ["As", "2c", 0.25, 0.25, 0.8274], ["O", "2b", 0.75, 0.25, 0.5]], "relaxed_in": "r²SCAN", "starting_structure": "a calculated one from the Materials Project"}, "ground_state": {"method": "r²SCAN", "program": "our DFT code", "energy_above_hull_meV_per_atom": 0, "magnetic_order_without_4f_moments": "none"}, "notes_on_the_results": {"notes": ["Two bands meet at the valence top."]}, "run_times": {"this_property": ["Our DFT code, r²SCAN single point with band energies, 3 runs (8 atoms, 64 k-points): from 5 s (bands at 1 k-point) to 9 s (bands at 138 k-points) on 4 vCPUs (AMD EPYC), summing to 20 s.", "Our DFT code, r²SCAN single point with band energies, 4 runs (8 atoms, 64 k-points): from 8 s (bands at 248 k-points) to 9 s (bands at 320 k-points) on 16 vCPUs, summing to 33 s.", "BoltzTraP2, band interpolation and Boltzmann transport (8 atoms, 5 bands, 665 irreducible k-points): 22 s on 4 vCPUs (AMD EPYC).", "Together these used 12 vCPU-minutes."]}}